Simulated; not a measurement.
{"title": "Co dissolved in NbAl₃", "series": ["Co in intermetallic compounds, on a host atom's site", "Guests in NbAl₃, on the Al site", "Guests in NbAl₃, on the Nb site"], "method": "Plane-wave PAW DFT in our DFT code, in a neutral periodic cell of the ideal crystal, of fixed size, at 0 K, with no zero-point energy or spin–orbit coupling. The learned potential PET-OMat-S 1.0 proposed starting structures, and gives none of the values. r²SCAN relaxed them with quicker settings: a 2×2×2 k-mesh, a smearing of 0.2 eV, coarser grids, larger cores for a host's late metals, and plane waves that fade out around 390 eV. r²SCAN's energies are single points at those structures, on a 6×6×5 mesh (interpolated from a coarser one) with that cutoff at 510 eV and a search for lower electronic and magnetic states, and are extrapolated from a smearing of 0.1 eV to none. PBEsol, RPBE and optB86b-vdW gave single points on the coarse mesh, with spin only where r²SCAN has moments and with those structures stretched to each one's own lattice, and take r²SCAN's correction for the mesh.", "definitions": "A solution energy is that of putting one guest atom in the crystal, and is positive where that costs energy. The guest comes from hexagonal close-packed Co, whose atoms' moments, in μB, are 1.8 in r²SCAN, 1.6 in PBEsol, 1.6 in RPBE and 1.6 in optB86b-vdW. A removed host atom goes to a reservoir at either of two limits. Each is where the host meets that pure element (body-centred cubic Nb; face-centred cubic Al) or, if that comes first, where the other element's vacancies cost nothing. Each method has its own limits, which are named as in r²SCAN. These are outer bounds, which ignore antisites, the host's other compounds and any that the guest would form. A relaxation volume is by how much the defect would swell the crystal at a fixed shape (which the bulk modulus also assumes), from the cell's pressure. The strain energy is roughly what that swelling would take off the solution energy, and hasn't been taken off. A route's highest saddle includes the making of any vacancy, and so is its activation energy in equilibrium, along its easiest direction. Routes and sites that aren't listed aren't compared, and may be lower.", "known_errors": "These solution energies haven't been checked against measurements. In compounds, activation energies were on average 51% off the measured ones, and 9 of 10 were too high. That misses our mark for the values. In tests, a final mesh 1.6 times as dense moved 9 solution energies by 0.03 eV on average (0.9% of their size, and 0.06 eV at most). Cells of twice the size moved 15 solution energies by 0.05 eV on average (1.4% of their size, and 0.19 eV at most). VASP in our DFT code's place moved 9 solution energies by 0.01 eV on average (0.3% of their size, and 0.03 eV at most).", "host": {"name": "NbAl₃", "structure": "TiAl₃ type", "space_group": "I4/mmm (139)", "r²SCAN lattice constants, Å": [3.835, 3.835, 8.579], "r²SCAN bulk modulus, GPa": 136, "supercell": "108 sites, at least 11.5 Å from their images", "formation energy, eV per atom": {"r²SCAN": -0.48, "PBEsol": -0.42, "RPBE": -0.42, "optB86b-vdW": -0.42}, "r²SCAN mean Bader charges, e": {"Nb": -0.59, "Al": 0.19}, "r²SCAN chemical potentials, in eV from the pure elements'": {"Nb-rich": {"Nb": 0.0, "Al": -0.64}, "Al-rich": {"Nb": -1.93, "Al": 0.0}}}, "sites": {"on the Nb site": {"solution energy, eV": {"against pure Nb": {"r²SCAN": 1.97, "PBEsol": 1.55, "RPBE": 1.51, "optB86b-vdW": 1.53}, "Nb-rich": {"r²SCAN": 1.97, "PBEsol": 1.55, "RPBE": 1.51, "optB86b-vdW": 1.53}, "Al-rich": {"r²SCAN": 0.04, "PBEsol": -0.14, "RPBE": -0.17, "optB86b-vdW": -0.15}}, "agreement": "r²SCAN, PBEsol, RPBE and optB86b-vdW put its value against pure Nb from 1.51 to 1.97 eV, a spread of 23% of r²SCAN's value.", "in r²SCAN": {"guest's nearest atoms' distances, Å": {"Al": [2.61, 2.62, 2.63, 2.64, 2.85, 2.85, 2.85, 2.86, 2.87, 2.87, 2.87, 2.88]}, "guest's Bader charge, e": -1.01, "guest's Bader volume, Å³": 18.0, "guest's moment, μB": 0.93, "relaxation volume, Å³": -6.6, "those distances in the perfect crystal, Å": {"Al": [2.71, 2.71, 2.71, 2.71, 2.88, 2.88, 2.88, 2.88, 2.88, 2.88, 2.88, 2.88]}, "guest's distance from the site, Å": 0.02, "largest move of a host atom, Å": 0.09, "strain energy of the fixed cell, eV": 0.01, "atoms around the guest (x y z from it, Å)": "Al 1.84 1.85 0.00; Al 1.84 -1.87 0.00; Al -1.88 1.84 0.00; Al -1.87 -1.87 0.01; Al 1.90 -0.01 -2.12; Al -0.02 1.91 -2.12; Al 1.90 -0.01 2.13; Al -0.02 1.91 2.13; Al -0.02 -1.93 -2.12; Al -1.94 -0.01 -2.12; Al -0.02 -1.93 2.13; Al -1.94 -0.01 2.13"}}, "on the Al site": {"solution energy, eV": {"against pure Al": {"r²SCAN": 1.11, "PBEsol": 1.15, "RPBE": 1.02, "optB86b-vdW": 1.13}, "Nb-rich": {"r²SCAN": 0.47, "PBEsol": 0.58, "RPBE": 0.46, "optB86b-vdW": 0.57}, "Al-rich": {"r²SCAN": 1.11, "PBEsol": 1.15, "RPBE": 1.02, "optB86b-vdW": 1.13}}, "agreement": "r²SCAN, PBEsol, RPBE and optB86b-vdW put its value against pure Al from 1.02 to 1.15 eV, a spread of 12% of r²SCAN's value.", "in r²SCAN": {"guest's nearest atoms' distances, Å": {"Al": [2.66, 2.66, 2.66, 2.66, 2.73, 2.73, 2.73, 2.73], "Nb": [2.9, 2.9, 2.9, 2.9]}, "guest's Bader charge, e": -0.89, "guest's Bader volume, Å³": 16.6, "guest's moment, μB": 1.72, "relaxation volume, Å³": -2.0, "those distances in the perfect crystal, Å": {"Al": [2.71, 2.71, 2.71, 2.71, 2.88, 2.88, 2.88, 2.88], "Nb": [2.88, 2.88, 2.88, 2.88]}, "guest's distance from the site, Å": 0.0, "largest move of a host atom, Å": 0.15, "strain energy of the fixed cell, eV": 0.0, "atoms around the guest (x y z from it, Å)": "Al -1.88 1.88 0.00; Al 1.88 1.88 0.00; Al 1.88 -1.88 0.00; Al -1.88 -1.88 0.00; Al 0.00 1.86 -2.00; Al -1.86 0.00 2.00; Al 0.00 -1.86 -2.00; Al 1.86 0.00 2.00; Nb -1.95 0.00 -2.15; Nb 0.00 -1.95 2.15; Nb 0.00 1.95 2.15; Nb 1.95 0.00 -2.15", "each Wyckoff site's energy over the lowest, with the quicker settings, eV": [["2b", 0.19], ["4d", 0.0]]}}}, "compared": {"Nb-rich": {"lowest of these sites": {"r²SCAN": "Al site", "PBEsol": "Al site", "RPBE": "Al site", "optB86b-vdW": "Al site"}, "each route's highest saddle over the guest on its lowest site, eV": {"by Al vacancies": {"r²SCAN": 3.18, "PBEsol": 3.16, "RPBE": 2.8, "optB86b-vdW": 2.97}}}, "Al-rich": {"lowest of these sites": {"r²SCAN": "Nb site", "PBEsol": "Nb site", "RPBE": "Nb site", "optB86b-vdW": "Nb site"}, "each route's highest saddle over the guest on its lowest site, eV": {"by Al vacancies": {"r²SCAN": 4.89, "PBEsol": 5.02, "RPBE": 4.54, "optB86b-vdW": 4.81}}}}, "run_times": ["r²SCAN relaxation of the perfect supercell, in our DFT code (108 atoms): 38 s on 16 vCPUs (AMD EPYC).", "r²SCAN single points at the full cutoff, on the fine mesh with a search for lower electronic states, and on the coarse mesh, in our DFT code, 3 runs (108 atoms): 28 to 42 s each on one H100.", "single points in PBEsol, RPBE, optB86b-vdW, in our DFT code, 3 runs (108 atoms): 9 to 26 s each on one H100.", "relaxations of a reference crystal or molecule in each functional, in our DFT code, 8 runs (1 to 4 atoms): 6 to 61 s each on 8 vCPUs (AMD EPYC, AMD EPYC 9755, Intel Xeon).", "a search for single sites' forms with the learned potential PET-OMat-S 1.0, which only proposes structures, 2 runs (108 atoms): 58 to 75 s each on 4 vCPUs (Intel Xeon).", "r²SCAN relaxations of one site, in our DFT code, 2 runs (108 atoms): 194 to 511 s each on 8 vCPUs (AMD EPYC 9755)."]}